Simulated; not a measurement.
{"formula": "Pt2CuIn", "space_group": "P4/mmm", "property": "electron–phonon coupling and superconductivity", "method": {"name": "Harmonic phonons and their coupling to the electrons by linear response in r²SCAN, without spin–orbit coupling, and then the isotropic Eliashberg equations, with an assumed μ* of 0.13, the conventional value (arXiv:cond-mat/9604124), which we take at the phonons' root mean square energy", "program": "dft", "known_error": "In our tests on 39 superconductors it gave 0.3 to 5.5 times the measured transition temperature, and typically 1.3 times, on 20 its λ was typically 1.5 times the value inferred from experiment, and a few metals that hardly superconduct, or don't, got transitions of up to 12 K."}, "notes": ["The mesh of phonons stands for a supercell 11 Å wide. The electrons' smearing of 0.4 eV, with which the phonons were calculated, can hide a weak charge-density wave. For the sums over the Fermi surface, the phonons and their coupling were interpolated onto a much denser mesh.", "Spin–orbit coupling is left out, which may matter with Pt.", "A transition temperature of zero means that none was found down to 0.1 K.", "The remaining notes are on the crystal's structure and ground state.", "A real form can lie above another if it is made at high pressure or temperature. DFT can also misrank two forms, as r²SCAN puts rutile above anatase, and hcp Co above bcc."], "caution": "Some of these results are doubtful; see the notes after them.", "structure": {"cell": {"a": 4.042, "c": 3.774}, "sites": [["Pt", "2e", 0, 0.5, 0.5], ["Cu", "1a", 0, 0, 0], ["In", "1c", 0.5, 0.5, 0]], "relaxed_in": "r²SCAN", "starting_structure": "a calculated one from the Materials Project"}, "values": {"electron_phonon_coupling_lambda": 0.16, "lambda_by_the_element_that_moves": {"Pt": 0.1, "Cu": 0.03, "In": 0.03}, "three_lowest_branches_share_of_lambda_percent": 48, "most_strongly_coupled_share_of_the_zone_that_gives_half_of_lambda_percent": 37, "superconducting_temperature_K": 0.0, "superconducting_temperature_at_other_mu_star_K": {"0.10": 0, "0.16": 0}, "superconducting_temperature_anisotropic_K": 0.0, "sommerfeld_coefficient_with_phonon_enhancement_mJ_per_K2_per_mol_of_formula_units": 2.8, "states_of_both_spins_at_fermi_level_per_eV_per_atom": 0.25, "plasma_energy_eV": 5.2, "root_mean_square_fermi_speed_1e6_m_per_s": 0.79, "coupling_weighted_logarithmic_mean_phonon_energy_meV": 11, "coupling_weighted_root_mean_square_phonon_energy_meV": 13, "lambda_times_mean_square_phonon_energy_meV2": 27, "phonon_energy_below_which_half_of_lambda_lies_meV": 11, "highest_phonon_energy_meV": 27}, "ground_state": {"method": "r²SCAN", "program": "dft", "energy_above_hull_meV_per_atom": 9, "magnetic_order": "none"}, "notes_on_the_results": {"notes": ["With an eighth of the points on the mesh for the Fermi surface, λ comes out within 1%. The full mesh's density of states is within 3% of the converged one. The phonons' own mesh wasn't refined. The phonons were calculated directly at none of the wavevectors that would double the primitive cell, so an instability there could be missed.", "The remaining notes are on the crystal's structure and ground state.", "The crystal lies 9 meV per atom above another structure of this formula, one from OQMD in space group I4/mmm."]}, "run_times": {"this_property": ["r²SCAN single point (4 atoms, 128 k-points): 6 s on 4 vCPUs (AMD EPYC).", "r²SCAN relaxation (4 atoms, 588 k-points, 5 steps): 10 s on 4 vCPUs (AMD EPYC).", "r²SCAN relaxation (4 atoms, 3,528 k-points, 4 steps): 12 s on 16 vCPUs (AMD EPYC).", "r²SCAN DFPT electron–phonon coupling with its ground state, Boltzmann resistivity and Eliashberg equations (4 atoms, 9×9×9 k-mesh, 3×3×3 q-mesh, 22×22×22 fine k- and q-mesh): 2.9 min on 60 vCPUs (Intel Xeon).", "Together these used 3.0 vCPU-hours."]}}